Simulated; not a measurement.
{"formula": "Ni15PdAl4", "space_group": "P4/mmm", "property": "Bader charges", "method": {"name": "r²SCAN, with Bader's analysis of the density", "program": "our DFT code", "known_error": "In our tests on over 100 crystals, our DFT code's and VASP's mean charges of an element differed by 0.01 e in the median, and by about 0.3 e at most, in perchlorates, where our DFT code's match a calculation with all the electrons."}, "notes": ["Sites are numbered by element in the order of the structure's list, and are given only where an element's atoms differ by 0.05 e or more.", "A Bader charge is not an oxidation state: in a salt it's usually smaller, and in an alloy it also counts how the atoms share the space.", "Our own script averages the atoms' charges, and gives any maximum of the density on a bond between two like atoms of a non-metal or metalloid to those atoms.", "Electrons between the atoms, as in an electride, count as an atom's unless the density has a maximum there.", "The remaining notes are on the crystal's structure and ground state.", "r²SCAN can give a metal moments that are too large, or that the real one lacks, and can choose the wrong order."], "values": {"mean_charges_e": {"Ni": -0.52, "Pd": -0.37, "Al": 2.04}, "charges_of_unlike_sites_e": {"Ni1": 0.1, "Ni2": -0.7, "Ni3": -0.62, "Ni4": -0.65, "Ni5": -0.29, "Ni6": -0.7}, "mean_basin_volumes_Å3": {"Ni": 12.5, "Pd": 14.4, "Al": 5.0}}, "structure": {"cell": {"a": 3.547, "c": 17.68}, "sites": [["Ni", "1a", 0, 0, 0], ["Ni", "2e", 0, 0.5, 0.5], ["Ni", "2g", 0, 0, 0.2028], ["Ni", "2g", 0, 0, 0.4009], ["Ni", "4i", 0, 0.5, 0.1043], ["Ni", "4i", 0, 0.5, 0.3019], ["Pd", "1c", 0.5, 0.5, 0], ["Al", "2h", 0.5, 0.5, 0.2035], ["Al", "2h", 0.5, 0.5, 0.4013]], "relaxed_in": "r²SCAN", "starting_structure": "a calculated one from the Alexandria database"}, "ground_state": {"method": "r²SCAN", "program": "our DFT code", "energy_above_hull_meV_per_atom": 39, "magnetic_order": "ferromagnetic"}, "run_times": {"this_property": ["Our DFT code, r²SCAN single point with Bader charges (20 atoms, 1,014 k-points, spin-polarised): 86 s on 16 vCPUs (AMD EPYC)."]}}